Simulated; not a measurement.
{"formula": "MoB2", "space_group": "R-3m", "property": "core-level shift in X-ray photoemission", "of": {"line": "B 1s", "reference": "ZrB₂, in space group 191"}, "method": {"name": "r²SCAN without spin–orbit coupling, with a core electron lifted to the Fermi level on one atom in a supercell of 96 atoms, and the valence electrons relaxed (ΔSCF). Our own script subtracts the reference crystal's result", "program": "VASP 6.6.1", "known_error": "In our tests on 43 lines of metals it missed the measured shifts by 0.3 eV on average, and Pd's and Pt's in intermetallics were about 0.6 too high."}, "notes": ["The sites of B are numbered as the structure lists them, and a value without a site is the mean over its atoms.", "A positive shift is a higher binding energy than the reference's. The initial-state part is from the level's depth in the ground state, and the screening part is positive where the hole is screened less well than in the reference. Satellites, vibrations and surfaces are left out.", "The level's depth is from the crystal's own cell, and the screening part from two runs of the supercell with the same settings, with the hole and without. There the hole's atom is a species of its own, and the others may have softer PAW files.", "The reference was calculated at its measured structure."], "values": {"binding_energy_from_the_fermi_level_eV": 188.05, "binding_energy_shift_eV": 0.15, "initial_state_part_eV": 0.22, "screening_part_eV": -0.06, "binding_energy_from_the_fermi_level_by_site_eV": {"B1": 187.55, "B2": 188.56}, "binding_energy_shift_by_site_eV": {"B1": -0.35, "B2": 0.66}, "initial_state_part_by_site_eV": {"B1": -0.19, "B2": 0.62}, "screening_part_by_site_eV": {"B1": -0.16, "B2": 0.03}, "counted_from": "the Fermi level", "reference_counted_from": "the Fermi level"}, "structure": {"cell": {"a": 3.014, "c": 20.861}, "sites": [["Mo", "6c", 0, 0, 0.0755], ["B", "6c", 0, 0, 0.1816], ["B", "6c", 0, 0, 0.3322]], "relaxed_in": "r²SCAN", "starting_structure": "a calculated one from the Materials Project"}, "ground_state": {"method": "r²SCAN", "program": "our DFT code", "energy_above_hull_meV_per_atom": 0, "magnetic_order": "none"}, "run_times": {"this_property": ["VASP, r²SCAN ground state with its core levels, 2 runs: 28 s (6 atoms, 2,000 k-points) and 29 s (3 atoms, 8,379 k-points) on 16 vCPUs (AMD EPYC).", "VASP, r²SCAN ΔSCF core-level binding energy from a ground state and a core-hole run, 3 runs: from 8.9 min (96 atoms, 32 k-points) to 12 min (81 atoms, 48 k-points) on 16 vCPUs (AMD EPYC), summing to 33 min.", "Together these used 9.1 vCPU-hours.", "Its runs, timed or not, include those on its reference."]}}